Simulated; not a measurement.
{"formula": "CsGdSe2", "space_group": "R-3m", "property": "effective masses", "method": {"name": "r²SCAN+rVV10 without spin–orbit coupling or phonons, as the bare bands' conductivity masses, averaged over each edge's carriers at 300 K", "program": "The DFT code and BoltzTraP2 26.3.1", "known_error": "We have no test on magnets, whose masses depend strongly on the functional."}, "notes": ["A carrier's mass is the harmonic mean over directions.", "The distance to the next band is the least at one k-point, among the states within 0.1 eV of the edge.", "The masses are averaged over magnetic domains.", "Spin–orbit coupling on its heavy atoms can change the masses markedly.", "The moments are held in their order, which a real crystal may have lost at 300 K. Another order, even of nearly the same energy, can halve or double a heavy mass.", "The remaining notes are on the crystal's structure and ground state.", "The gap in r²SCAN+rVV10 is typically 20 to 30% too narrow, by our tests.", "r²SCAN+rVV10 can choose the wrong magnetic order, or give one to a crystal that really has none."], "structure": {"cell": {"a": 4.256, "c": 24.956}, "sites": [["Cs", "3a", 0, 0, 0], ["Gd", "3b", 0, 0, 0.5], ["Se", "6c", 0, 0, 0.2294]], "relaxed_in": "r²SCAN+rVV10", "starting_structure": "a calculated one from the Alexandria database"}, "values": {"electron_mass_mₑ": 0.54, "electron_masses_by_direction_mₑ": {"in the ab plane": 0.5, "along c": 0.63}, "electron_density_of_states_mass_mₑ": 0.97, "effective_density_of_conduction_states_at_300_K_per_cm3": 2.4e+19, "distance_to_the_next_conduction_band_of_its_spin_eV": 0.27, "hole_mass_mₑ": 0.84, "hole_masses_by_direction_mₑ": {"in the ab plane": 0.6, "along c": 4.1}, "hole_density_of_states_mass_mₑ": 1.6, "effective_density_of_valence_states_at_300_K_per_cm3": 5e+19, "distance_to_the_next_valence_band_of_its_spin_eV": 0.0}, "ground_state": {"method": "r²SCAN+rVV10", "program": "dft", "energy_above_hull_meV_per_atom": 0, "magnetic_order": "antiferromagnetic"}, "notes_on_the_results": {"notes": ["Two bands of one spin meet at the valence top, to within 5 meV.", "The magnetic cell is twice as large as the crystal's primitive cell. That folds the bands, so the next band can be the same one, brought from another wavevector."]}, "run_times": {"this_property": ["r²SCAN+rVV10 single point with band energies, 6 runs (8 atoms, 196 k-points, spin-polarised): from 13 s (bands at 58 k-points) to 30 s (bands at 320 k-points) on 16 vCPUs (AMD EPYC), summing to 2.3 min.", "BoltzTraP2, band interpolation and Boltzmann transport (8 atoms, 10 bands, 676 irreducible k-points): 35 s on 4 vCPUs (Intel Xeon).", "Together these used 39 vCPU-minutes."]}}